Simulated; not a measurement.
{"formula": "TlPbYBr6", "space_group": "P-31c", "property": "effective masses", "method": {"name": "r²SCAN+rVV10 without spin–orbit coupling or phonons, as the bare bands' conductivity masses, averaged over each edge's carriers at 300 K", "program": "The DFT code and BoltzTraP2 26.3.1", "known_error": "Without spin–orbit coupling, masses in compounds of Tl, Pb, Bi, Po or At can be far off, and in our tests on two lead chalcogenides were about four times the measured ones or more."}, "notes": ["A carrier's mass is the harmonic mean over directions.", "The distance to the next band is the least at one k-point, among the states within 0.1 eV of the edge.", "Spin–orbit coupling on its heavy atoms can change the masses markedly.", "Coordinates of k are in the reciprocal axes of the conventional cell.", "The remaining notes are on the crystal's structure and ground state.", "The gap of a halide in r²SCAN+rVV10 is typically 25 to 35% too narrow, by our tests.", "With spin–orbit coupling a gap in r²SCAN+rVV10 is usually too narrow, so it needn't be nearer the real one than the gap without."], "structure": {"cell": {"a": 7.558, "c": 13.438}, "sites": [["Tl", "2b", 0, 0, 0], ["Pb", "2c", "1/3", "2/3", 0.25], ["Y", "2d", "2/3", "1/3", 0.25], ["Br", "12i", 0.022, 0.3781, 0.6283]], "relaxed_in": "r²SCAN+rVV10", "starting_structure": "a calculated one from the Alexandria database"}, "values": {"electron_mass_mₑ": 2.1, "electron_masses_by_direction_mₑ": {"in the ab plane": 2.4, "along c": 1.6}, "electron_density_of_states_mass_mₑ": 5.2, "effective_density_of_conduction_states_at_300_K_per_cm3": 3e+20, "conduction_bottom_at": "near k = (0.36, 0.29, 0.17)", "distance_to_the_next_conduction_band_eV": 0.0, "hole_mass_mₑ": 1.1, "hole_masses_by_direction_mₑ": {"in the ab plane": 0.95, "along c": 1.5}, "hole_density_of_states_mass_mₑ": 1.0, "effective_density_of_valence_states_at_300_K_per_cm3": 2.7e+19, "valence_top_at": "Γ", "distance_to_the_next_valence_band_eV": 0.15}, "ground_state": {"method": "r²SCAN+rVV10", "program": "dft", "energy_above_hull_meV_per_atom": 37, "magnetic_order": "none"}, "notes_on_the_results": {"notes": ["The conduction band comes within 0.02 eV of its bottom at Γ too."]}, "run_times": {"this_property": ["r²SCAN+rVV10 single point with band energies, 6 runs (18 atoms, 18 k-points): from 5 s (bands at 12 k-points) to 35 s (bands at 320 k-points) on 16 vCPUs (AMD EPYC), summing to 1.8 min.", "r²SCAN+rVV10 single point with band energies (18 atoms, 18 k-points, bands at 1 k-point): 14 s on 4 vCPUs (Intel Xeon).", "BoltzTraP2, band interpolation and Boltzmann transport (18 atoms, 13 bands, 544 irreducible k-points): 9 s on 4 vCPUs (AMD EPYC).", "Together these used 31 vCPU-minutes."]}}